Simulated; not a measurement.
{"formula": "FeCo7", "space_group": "Pmmm", "property": "relaxed structure and formation energy", "method": {"name": "r²SCAN", "program": "dft", "known_error": "On magnetic metals in our tests, it missed measured formation enthalpies by 0.08 eV per atom and volumes by 2% on average. Its competing phases and elements may have used any of our builds. Put on one zero, their energies agreed within 0.13 meV per atom in nine of ten, but about one magnetic run in fifty ended in another state."}, "notes": ["A learned potential took the relaxation's first steps, and DFT finished it. No distortion of lower symmetry was looked for, except any that an order of spins or orbitals brings, so the crystal may be unstable against one.", "The hull is built from a list of measured and predicted phases of these elements, in the same method. Most of those were relaxed by a learned potential and then loosely by DFT, which in a few left the potential's cell as it was.", "In our tests the cohesive energies of 22 transition metals missed by 0.4 eV per atom on average, and a compound carries its elements' errors in proportion.", "The states at the Fermi level are averaged over about 0.1 eV.", "A label such as Co1 counts that element's sites, in the structure's order.", "The formation energy is relative to ferromagnetic bcc Fe and ferromagnetic fcc Co (lower in r²SCAN than its usual form).", "r²SCAN puts the magnetic metals Cr, Fe and Co too low in energy beside many of their compounds, so one that has been made can seem unstable, most of all where that element is among its competing phases. In our tests, the formation energies of CoSb, Co₂P, Zr₂Co, HfCo₂, FeGe, FeSi and Cr₃Si lay about 0.1 to 0.2 eV per atom above measured ones, but those of Pt's alloys with Cr or Fe (CrPt₃, FePt, FePt₃ and Fe₃Pt) lay about as far below.", "r²SCAN can give a metal moments that are too large, or that the real one lacks, and can choose the wrong order."], "caution": "Some of these results are doubtful; see the notes after them.", "values": {"formation_energy_eV_per_atom": -0.003, "energy_above_hull_meV_per_atom": 52, "cohesive_energy_eV_per_atom": 4.72, "band_gap_eV": 0.0, "states_at_fermi_level_per_eV_per_atom": 0.57, "unenhanced_sommerfeld_coefficient_mJ_per_K2_per_mol_of_atoms": 1.34, "density_g_per_cm3": 8.88, "volume_Å3_per_atom": 10.95, "magnetic_order": "ferromagnetic", "kind_of_order_is_decided_in_this_method": true, "net_moment_μB_per_formula_unit": 15.61, "dimensions_of_bonding": 3, "is_polar": false, "nearest_neighbours_Å": {"Co–Co": 2.46, "Fe–Fe": 2.49}, "neighbours": {"Fe": "2 Fe at 2.49 Å and 10 Co at 2.52 Å [cuboctahedron]", "Co1": "12 Co (2 at 2.48 and 10 at 2.49 Å) [cuboctahedron]", "Co2": "11 Co (5 at 2.48 and 6 at 2.49 Å) and 1 Fe at 2.52 Å [cuboctahedron]", "Co3": "8 Co at 2.46 to 2.60 Å and 4 Fe at 2.52 Å [cuboctahedron]", "Co4": "12 Co (1 at 2.46, 1 at 2.48 and 10 at 2.49 Å) [cuboctahedron]"}, "lowest_mixture_of_other_formulas": [{"formula": "Co", "share_of_atoms": 0.708}, {"formula": "Fe3Co4", "space_group": "I4/mmm", "share_of_atoms": 0.292, "formation_energy_eV_per_atom": -0.189, "structure_is_from": "Alexandria"}], "energy_above_that_mixture_meV_per_atom": 52}, "structure": {"cell": {"a": 2.492, "b": 3.516, "c": 10.001}, "sites": [["Fe", "1a", 0, 0, 0], ["Co", "1c", 0, 0, 0.5], ["Co", "2q", 0, 0, 0.2517], ["Co", "2t", 0.5, 0.5, 0.1297], ["Co", "2t", 0.5, 0.5, 0.3761]], "relaxed_in": "r²SCAN", "before_relaxation": {"source": "a calculated one from the Alexandria database", "space_group": "Pmmm", "cell": {"a": 2.491, "b": 3.534, "c": 9.992}, "sites": [["Fe", "1a", 0, 0, 0], ["Co", "1c", 0, 0, 0.5], ["Co", "2q", 0, 0, 0.2518], ["Co", "2t", 0.5, 0.5, 0.1286], ["Co", "2t", 0.5, 0.5, 0.3757]]}}, "notes_on_the_results": {"notes": ["Another structure of this formula, one from Alexandria in space group Fm-3m, lies 9 meV per atom below the crystal. That structure has a formation energy of −0.012 eV per atom and 10.9 Å³ per atom, and is listed with 8 atoms in its primitive cell. On its own mesh of k-points, that structure's gap is zero in r²SCAN."]}, "run_times": {"relaxation_and_ground_state": ["The learned potential PET-OMat, first guess at the structure, which DFT may not use (8 atoms): 11 s on 4 vCPUs (AMD EPYC).", "r²SCAN single point, 19 runs (8 atoms): from 5 s (360 k-points, light settings) to 28 s (360 k-points, spin-polarised, light settings) on 4 vCPUs, summing to 5.0 min.", "r²SCAN single point, 25 runs (spin-polarised): from 8 s (16 atoms, 192 k-points, light settings) to 30 s (16 atoms, 180 k-points, light settings) on 16 vCPUs (Intel Xeon), summing to 7.2 min.", "r²SCAN relaxation, 7 runs (spin-polarised): from 15 s (8 atoms, 432 k-points, 5 steps) to 70 s (8 atoms, 432 k-points, 19 steps) on 16 vCPUs (Intel Xeon), summing to 4.6 min.", "r²SCAN single point with band energies (8 atoms, 960 k-points, bands at 429 k-points, spin-polarised): 35 s on 16 vCPUs (Intel Xeon).", "Together these used 3.7 vCPU-hours."]}}